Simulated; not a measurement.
{"formula": "Ni2Pt3Ge", "space_group": "Cmmm", "property": "orbital make-up of the electronic states", "method": {"name": "r²SCAN, with Löwdin's projections of the states", "program": "our DFT code", "known_error": "In our tests on 61 crystals, our DFT code and VASP agreed within 0.05 eV on a centre and 1 point on a share nine times in ten, but another choice of orbitals often changes a share by 10 to 60% of itself, and typically moves a centre by 0.1 eV, or by 0.3 for an early metal's d and 0.7 for a metal's p."}, "notes": ["Our DFT code projects the states on free atoms' orbitals, made orthogonal by Löwdin's method, and our own script averages over energy, so counts and shares are approximate.", "A shell's centre is the mean energy of the middle 80% of its filled states, over all its element's atoms, and its marks are the means around their 10% and 90% points. Its count includes its share of the bonds, so a formally empty shell has one too.", "Energies are from the Fermi level, and states are counted down to −12 eV, or −17 for Ge 4s and Ge 4p. A shell may have gaps between its marks, so its centre is a mean and needn't be a level. Weight in a distant band can pull a mark far out, and the centre too.", "Densities of states are of both spins, and are converged to about 5%, except beside narrow peaks and in dips. Those at the Fermi level are averaged over about 0.1 eV, so beside a steep edge they take in its tail.", "The rest of the states lies in shells that aren't named, such as most elements' outer s, or in no orbital, as between the atoms. Most metals' empty p shells aren't projected on, so their neighbours' counts and shares take in part of that weight.", "These states are calculated without spin–orbit coupling, which would split Pt 5d.", "The remaining notes are on the crystal's structure and ground state.", "r²SCAN can give a metal moments that are too large, or that the real one lacks, and can choose the wrong order."], "values": {"filled_shells": {"Ni 3d": {"electrons_per_atom": 8.8, "centre_eV": -1.86, "lower_mark_eV": -4.2, "upper_mark_eV": -0.5}, "Pt 5d": {"electrons_per_atom": 9.0, "centre_eV": -3.84, "lower_mark_eV": -6.2, "upper_mark_eV": -1.2}, "Ge 4s": {"electrons_per_atom": 1.5, "centre_eV": -9.75, "lower_mark_eV": -12.2, "upper_mark_eV": -2.4}, "Ge 4p": {"electrons_per_atom": 2.8, "centre_eV": -5.32, "lower_mark_eV": -8.3, "upper_mark_eV": -1.7}}, "states_at_the_fermi_level_per_eV_per_atom": 0.69, "mean_states_per_eV_per_atom_in_ranges_from_the_fermi_level": {"−1.5 to 0 eV": 1.36, "−0.3 to 0 eV": 0.85, "0 to 0.3 eV": 0.72, "0 to 1.5 eV": 0.52}, "shares_at_the_fermi_level_percent": {"Ni 3d": 54, "Pt 5d": 30, "Ge 4p": 4, "Ge 4s": 2, "the rest": 9}, "states_at_the_fermi_level_per_eV_per_atom_of_its_element": {"Ni 3d": 1.12, "Pt 5d": 0.42, "Ge 4s": 0.086, "Ge 4p": 0.18}}, "structure": {"cell": {"a": 3.867, "b": 11.915, "c": 7.152}, "sites": [["Ni", "2a", 0, 0, 0], ["Ni", "2d", 0, 0, 0.5], ["Ni", "4i", 0, 0.326, 0], ["Pt", "4l", 0, 0.5, 0.2306], ["Pt", "8n", 0, 0.1677, 0.255], ["Ge", "4j", 0, 0.3572, 0.5]], "relaxed_in": "r²SCAN", "starting_structure": "a calculated one from the Alexandria database"}, "ground_state": {"method": "r²SCAN", "program": "our DFT code", "energy_above_hull_meV_per_atom": 85, "magnetic_order": "antiferromagnetic"}, "notes_on_the_results": {"notes": ["Within 1.5 eV of the Fermi level the density of states, per eV and atom and averaged over about 0.1 eV, is highest (1.90) at −1.40 eV. Within 1.5 eV of the Fermi level it is lowest (0.37) at +0.70 eV."]}, "run_times": {"this_property": ["Our DFT code, r²SCAN single point with density of states (24 atoms, 300 k-points, 1,620-point k-mesh for the density of states, spin-polarised): 11 min on 32 vCPUs (Intel Xeon)."]}}